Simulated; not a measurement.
{"formula": "Ca3Ir2Ge3", "space_group": "Cmcm", "property": "Bader charges", "method": {"name": "r²SCAN, with Bader's analysis of the density", "program": "our DFT code", "known_error": "In our tests on over 100 crystals, our DFT code's and VASP's mean charges of an element differed by 0.01 e in the median, and by about 0.3 e at most, in perchlorates, where our DFT code's match a calculation with all the electrons."}, "notes": ["Sites are numbered by element in the order of the structure's list, and are given only where an element's atoms differ by 0.05 e or more.", "A Bader charge is not an oxidation state: in a salt it's usually smaller, and in an alloy it also counts how the atoms share the space.", "Our own script averages the atoms' charges, and gives any maximum of the density on a bond between two like atoms of a non-metal or metalloid to those atoms.", "Electrons between the atoms, as in an electride, count as an atom's unless the density has a maximum there.", "The values leave out spin–orbit coupling."], "values": {"mean_charges_e": {"Ca": 1.38, "Ir": -1.43, "Ge": -0.43}, "charges_of_unlike_sites_e": {"Ge1": -0.97, "Ge2": -0.16}, "mean_basin_volumes_Å3": {"Ca": 13.9, "Ir": 27.4, "Ge": 23.8}}, "structure": {"cell": {"a": 4.314, "b": 10.747, "c": 14.493}, "sites": [["Ca", "4c", 0, 0.1351, 0.25], ["Ca", "8f", 0, 0.4251, 0.1101], ["Ir", "8f", 0, 0.2888, 0.6013], ["Ge", "4c", 0, 0.8322, 0.25], ["Ge", "8f", 0, 0.1406, 0.0385]], "relaxed_in": "r²SCAN", "starting_structure": "a calculated one from the Alexandria database"}, "ground_state": {"method": "r²SCAN", "program": "our DFT code", "energy_above_hull_meV_per_atom": 25, "magnetic_order": "none"}, "run_times": {"this_property": ["Our DFT code, r²SCAN single point with Bader charges (16 atoms, 288 k-points): 23 s on 16 vCPUs (AMD EPYC)."]}}